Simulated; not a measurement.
{"formula": "Ca3Si8P14", "space_group": "P2_1/c", "property": "surface energy and band edges", "of": {"face": "(1 1 0)", "terminations": ["P (out of CaP), with Ca (out of CaP) at 0.23 Å, P at 0.41 Å, Si at 1.05 Å, P at 1.34 Å, P (out of CaP) at 1.70 Å and Si at 1.91 Å beneath it as cut", "Ca (out of CaP), with P at 0.82 Å, P (out of CaP) at 1.51 Å, Ca at 1.61 Å, Ca (out of CaP) at 1.74 Å and P at 1.91 Å beneath it as cut"]}, "method": {"name": "r²SCAN on a slab, with HSE06 for the band edges that are marked so", "program": "dft", "known_error": "We haven't tested such a face's values against measurement."}, "notes": ["The cut isn't flat, but goes round some atoms.", "The slab's two sides differ, so its energy and stress are their means, and any pair of numbers is in the order of the terminations.", "The slab is bare and stoichiometric. A learned potential (PET-OMat) chose its cut and starting positions, from which r²SCAN relaxed it, with its middle held. A reconstruction may have been missed.", "The remaining notes are on the crystal's structure and ground state.", "The gap in r²SCAN is typically 20 to 30% too narrow, by our tests."], "caution": "Some of these results are doubtful; see the notes after them.", "values": {"mean_surface_energy_J_per_m2": 0.84, "ionisation_energy_eV": null, "electron_affinity_eV": null, "mean_tensile_surface_stress_averaged_over_directions_N_per_m": 0.7, "outer_atoms_move_out_from_slab_middle_A": [{"P": -0.48}, {"Ca": -0.46}]}, "structure": {"cell": {"a": 12.176, "b": 13.566, "c": 6.248, "beta": 90.85}, "sites": [["Ca", "2a", 0, 0, 0], ["Ca", "4e", 0.3322, 0.1542, 0.8254], ["Si", "4e", 0.0834, 0.1872, 0.4632], ["Si", "4e", 0.111, 0.6859, 0.0417], ["Si", "4e", 0.3476, 0.5467, 0.8833], ["Si", "4e", 0.3499, 0.6879, 0.3829], ["P", "4e", 0.141, 0.0537, 0.6422], ["P", "4e", 0.1458, 0.1786, 0.129], ["P", "4e", 0.1628, 0.5471, 0.8732], ["P", "4e", 0.167, 0.6736, 0.3871], ["P", "4e", 0.4088, 0.1031, 0.2876], ["P", "4e", 0.4174, 0.5535, 0.2241], ["P", "4e", 0.4244, 0.6795, 0.7165]], "relaxed_in": "r²SCAN", "starting_structure": "a calculated one from the Materials Project", "slab": {"atoms": 150, "thickness_A": 27.2, "surface_cell": {"a": 6.25, "b": 18.23, "gamma": 90.6}}}, "ground_state": {"method": "r²SCAN", "program": "dft", "energy_above_hull_meV_per_atom": 0, "magnetic_order": "none"}, "notes_on_the_results": {"notes": ["Once relaxed, the slab seems to have an electric field inside, which tilts its levels from one face to the other. So its levels are unreliable, and aren't given as values.", "Relaxing forms new P–P bonds of 2.22 Å in place of severed ones.", "It moves P atoms by up to 1.1 Å, so the values are of a face that has rearranged, and may no longer end as it was cut.", "The surface energy isn't converged with thickness: a thinner slab gives 0.92 J/m².", "The slab has a gap of at most 0.2 eV, because its faces have states of their own or charge passes between them. Moments or a larger reconstruction could widen the gap and lower the energy.", "The cut breaks 7.9 Ca–P (3.00 to 3.20 Å), 2.6 P–P (2.19 to 2.22 Å) and 0.9 Si–P (2.24 Å) bonds per nm², besides 4.4 Ca–P (3.42 to 3.57 Å) contacts, for the two new faces together."]}, "run_times": {"this_property": ["The learned potential PET-OMat, first guess at the structure, which DFT may not use (50 atoms): 12 s on 4 vCPUs (AMD EPYC).", "The learned potential PET-OMat, screening and relaxations of candidate slabs, 4 runs: from 91 s (at most 128 atoms, 1 face) to 8.2 min (at most 128 atoms, 11 faces) on 16 vCPUs, summing to 18 min.", "r²SCAN relaxation in a fixed cell (50 atoms, 6 k-points, cell with vacuum, 6 steps): 61 s on 4 vCPUs (Intel Xeon 6975P-C).", "r²SCAN single point, 2 runs (50 atoms): 29 s (16 k-points) and 4.0 min (8 k-points, cell with vacuum) on 4 vCPUs.", "r²SCAN relaxation in a fixed cell, 8 runs (cell with vacuum): from 30 s (50 atoms, 6 k-points, 9 steps) to 6.0 min (150 atoms, 12 k-points, 7 steps) on 16 vCPUs (AMD EPYC), summing to 19 min.", "r²SCAN single point, 19 runs: from 13 s (50 atoms, 16 k-points) to 7.4 min (150 atoms, 27 k-points, cell with vacuum) on 16 vCPUs (AMD EPYC), summing to 37 min.", "r²SCAN single point with band energies, 4 runs: from 10 s (50 atoms, 8 k-points, bands at 1 k-point) to 9.0 min (150 atoms, 27 k-points, bands at 11 k-points, cell with vacuum) on 16 vCPUs (AMD EPYC), summing to 11 min.", "HSE06 single point with band energies (50 atoms, 6 k-points, bands at 4 k-points): 34 s on 32 vCPUs (AMD EPYC).", "HSE06 single point, 3 runs (cell with vacuum): from 1.9 min (50 atoms, 6 k-points) to 18 min (100 atoms, 8 k-points) on 16 vCPUs (AMD EPYC), summing to 23 min.", "Together these used 30 vCPU-hours.", "These runs were for 4 cuts of its faces together."]}}